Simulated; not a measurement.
{"formula": "Np2Rh2In", "space_group": "P4/mbm", "property": "magnetic ground state among collinear orders", "method": {"name": "r²SCAN", "program": "dft", "known_error": "On compounds of Ce, Yb and the actinides in our tests, it told rightly whether a magnet has a net moment or is an antiferromagnet in 29 of 41, and gave moments to 30 of 43 that have no magnetic order."}, "notes": ["The moments are spins alone, and a site's is that within a sphere whose radius is about 0.4 of its atom's shortest bond.", "The values with spin–orbit coupling rest on a further run, with no atom moved and the spins started along c. All the others leave it out.", "A partly filled 5f shell has several states in r²SCAN, and a calculation can end in one that is up to 0.1 eV per atom above the lowest, with another gap and another ranking of the magnetic orders. In our tests, r²SCAN's volumes for metals with moments on uranium, plutonium or americium ran from 6% too small to 15% too large.", "The moments on neptunium are the spins alone, without the orbital moment, which opposes the spin and is usually as large or larger. The real moments on neptunium, and their order, may be quite different, and in many such metals they vanish.", "DFT can miss strong correlation in the 5f bands of neptunium, so the real states at the Fermi level may be quite different.", "r²SCAN can give a metal moments that are too large, or that the real one lacks, and can choose the wrong order."], "caution": "Some of these results are doubtful; see the notes after them.", "structure": {"cell": {"a": 7.533, "c": 3.774}, "sites": [["Np", "4g", 0.167, 0.667, 0], ["Rh", "4h", 0.3627, 0.8627, 0.5], ["In", "2b", 0, 0, 0.5]], "relaxed_in": "r²SCAN", "starting_structure": "a calculated one from the Materials Project"}, "values": {"magnetic_order": "antiferromagnetic", "kind_of_order_is_decided_in_this_method": true, "net_moment_μB_per_formula_unit": 0.0, "site_moments_μB": {"Np": [3.42, -3.42]}, "with_spin_orbit": {"sizes_of_spin_moments_μB": {"Np": 3.21}}, "without_it_on_the_same_k_points": {"sizes_of_spin_moments_μB": {"Np": 3.42}}, "list_of_orders_from_another_structure_or_filling": [{"order": "the ground state's order (spins opposed in all of the Np–Np pairs at 3.64 Å, all at 3.66 Å and none at 5.65 Å)", "energy_meV_per_magnetic_atom": -102}, {"order": "spins opposed in all of the Np–Np pairs at 3.64 Å, none at 3.66 Å and none at 5.65 Å", "energy_meV_per_magnetic_atom": -84}, {"order": "spins opposed in none of the Np–Np pairs at 3.64 Å, all at 3.66 Å and all at 5.65 Å", "energy_meV_per_magnetic_atom": -11.8}, {"order": "parallel spins", "energy_meV_per_magnetic_atom": 0}]}, "ground_state": {"method": "r²SCAN", "program": "dft", "energy_above_hull_meV_per_atom": 0}, "notes_on_the_results": {"notes": ["By their coarse meshes of k-points, the list's energies can be several meV off.", "Spins are opposed in all of the Np–Np pairs at 3.56 Å and in all at 3.77 Å.", "This is the lowest state found from 11 collinear starts. The list's distances and energies, per Np, are from rougher runs with fewer k-points, on the structure to which parallel spins first relaxed. With the two compared states relaxed and with the full k-points, this state lies 9.4 meV per Np below parallel spins. The list leaves out further states, from +6.8 up.", "Parallel spins gain 122 meV per Np by a distortion that changes the crystal's symmetry, to which an opposed order led, and the comparison allows for that. Much of that gain may come from another filling of the f orbitals, and not from the atoms' moves.", "In its magnetic order, a distortion shifts atoms by up to 0.07 Å, which is averaged out in the structure that is given.", "The list is from before parallel spins gained 122 meV per Np, so its differences hold much of that gain, and aren't couplings of the spins."]}}